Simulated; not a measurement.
{"formula": "MnInCl3", "space_group": "C2/m", "property": "magnetic ground state among collinear orders", "method": {"name": "r²SCAN+U+rVV10 (U = 1.7 eV on Mn)", "program": "dft", "known_error": "On oxides and halides with a U in our tests, it told rightly whether a magnet has a net moment or is an antiferromagnet in 158 of 184, missed measured ordered moments by 0.3 μB on average, and gave an order to 10 of 11 that really have none. Its competing phases and elements may have used any of our builds. Put on one zero, their energies agreed within 0.13 meV per atom in nine of ten, but about one magnetic run in fifty ended in another state."}, "notes": ["The moments are spins alone, and a site's is that within a sphere whose radius is about 0.4 of its atom's shortest bond.", "A label such as Cl2 counts that element's sites, in the structure's order.", "In our tests on five chlorides and bromides, the gap in r²SCAN with a U was up to 1.5 eV too narrow."], "caution": "Some of these results are doubtful; see the notes after them.", "values": {"magnetic_order": "antiferromagnetic", "kind_of_order_is_decided_in_this_method": true, "net_moment_μB_per_formula_unit": 0.0, "site_moments_μB": {"Mn": [4.45, -4.45], "Cl2": [0.05, -0.05], "Cl3": [0.07, -0.07]}, "list_of_orders": [{"order": "the ground state's order (spins opposed in none of the Mn–Mn pairs at 3.73 Å, all at 6.60 Å and none at 7.87 Å)", "energy_meV_per_magnetic_atom": -0.9}, {"order": "spins opposed in none of the Mn–Mn pairs at 3.73 Å, all at 6.60 Å and all at 7.87 Å", "energy_meV_per_magnetic_atom": -0.6}, {"order": "spins opposed in none of the Mn–Mn pairs at 3.73 Å, none at 6.60 Å and all at 7.87 Å", "energy_meV_per_magnetic_atom": -0.5}, {"order": "parallel spins", "energy_meV_per_magnetic_atom": 0}]}, "structure": {"cell": {"a": 17.171, "b": 3.727, "c": 8.817, "beta": 99.08}, "sites": [["Mn", "4i", 0.1983, 0, 0.3293], ["In", "4i", 0.3984, 0, 0.0876], ["Cl", "4i", 0.0694, 0, 0.1607], ["Cl", "4i", 0.2551, 0, 0.8323], ["Cl", "4i", 0.3369, 0, 0.4952]], "relaxed_in": "r²SCAN+U+rVV10 (U = 1.7 eV on Mn)", "starting_structure": "a calculated one from the Alexandria database"}, "ground_state": {"method": "r²SCAN+U+rVV10", "program": "dft", "energy_above_hull_meV_per_atom": 31}, "notes_on_the_results": {"notes": ["By their coarse meshes of k-points, the list's energies can be several meV off.", "The crystal lies 31 meV per atom above another structure of this formula, one built by analogy with a form of TlMnCl₃, in space group Pnma.", "Spins are parallel out to 6.46 Å, and opposed in all of the Mn–Mn pairs at 6.60 Å and in none at 7.45 Å. The spins form (001) layers 3.0 to 5.7 Å apart, two up and two down.", "This is the lowest state found from 11 collinear starts. The list's distances and energies, per Mn, are from rougher runs with fewer k-points, on the structure relaxed from parallel spins. With the full k-points, and relaxed only where that promised a gain, this state lies 0.8 meV per Mn below parallel spins. Relaxing this order promised next to no gain, so its structure is the one to which the parallel start relaxed. The list leaves out further states, from +1.3 up."]}}